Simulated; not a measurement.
{"formula": "K3Ce2ThSe6", "space_group": "C2/m", "property": "Bader charges", "method": {"name": "r²SCAN+rVV10, with Bader's analysis of the density", "program": "our DFT code", "known_error": "In our tests on over 100 crystals, our DFT code's and VASP's mean charges of an element differed by 0.01 e in the median, and by about 0.3 e at most, in perchlorates, where our DFT code's match a calculation with all the electrons."}, "notes": ["A Bader charge is not an oxidation state: in a salt it's usually smaller, and in an alloy it also counts how the atoms share the space.", "Our own script averages the atoms' charges, and gives any maximum of the density on a bond between two like atoms of a non-metal or metalloid to those atoms.", "Electrons between the atoms, as in an electride, count as an atom's unless the density has a maximum there.", "The values leave out spin–orbit coupling.", "The remaining notes are on the crystal's structure and ground state.", "r²SCAN leaves the 4f electron of trivalent Ce at the Fermi level, which can make an insulator a metal. A partly filled 4f shell has several states in r²SCAN, and a calculation can end in one that is up to 0.1 eV per atom above the lowest.", "r²SCAN+rVV10 can give a metal moments that are too large, or that the real one lacks, and can choose the wrong order."], "caution": "The crystal's structure or ground state is in some doubt; see the notes after the results.", "structure": {"cell": {"a": 7.509, "b": 12.999, "c": 7.975, "beta": 108.3}, "sites": [["K", "2a", 0, 0, 0], ["K", "4g", 0, 0.3309, 0], ["Ce", "4h", 0, 0.1662, 0.5], ["Th", "2d", 0, 0.5, 0.5], ["Se", "4i", 0.2474, 0, 0.7172], ["Se", "8j", 0.2348, 0.3371, 0.7165]], "relaxed_in": "r²SCAN+rVV10", "starting_structure": "a calculated one from the Alexandria database"}, "values": {"mean_charges_e": {"K": 0.79, "Ce": 1.73, "Th": 2.18, "Se": -1.34}, "mean_basin_volumes_Å3": {"K": 21.4, "Ce": 22.3, "Th": 22.8, "Se": 39.6}}, "ground_state": {"method": "r²SCAN+rVV10", "program": "our DFT code", "energy_above_hull_meV_per_atom": 18, "magnetic_order": "antiferromagnetic", "kind_of_order_is_decided_in_this_method": false}, "notes_on_the_results": {"notes": ["The remaining notes are on the crystal's structure and ground state.", "The magnetic order is undecided, since the lowest states are too close to rank with confidence.", "The ground state's Fermi level lies about 0.3 eV above a gap of about 0.5 eV, with 2 electrons between them for every 24 atoms."]}, "run_times": {"this_property": ["Our DFT code, r²SCAN+rVV10 single point with Bader charges (24 atoms, 147 k-points, spin-polarised): 5.8 min on 16 vCPUs (Intel Xeon)."]}}